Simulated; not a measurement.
{"formula": "La2O2(CO3)", "space_group": "C2/c", "property": "Seebeck coefficient against doping and temperature", "of": {"carriers": "electrons"}, "method": {"name": "Boltzmann equation at a constant relaxation time, on HSE06's bands with spin–orbit coupling, as our own script fitted them to its levels and r²SCAN's", "program": "The DFT code and BoltzTraP2 26.3.1", "known_error": "In our only tests with gaps over 1 eV in r²SCAN, on three oxides and TiCoSb, whose gaps reach 2.2 eV, it fell short of all 14 measured coefficients, typically by a third. Our checks add no k-points between the lines that a note describes, so a value can occasionally be off by several times what they show, above all where many bands cross near an edge, as in a supercell."}, "notes": ["Each mass is that of one parabolic band with as many electrons and the same conductivity or Seebeck coefficient.", "The values without an axis are for grains of all orientations side by side. In so low a symmetry the axes are the conductivity's principal ones, which are found anew at each doping and temperature.", "While one sign of carrier conducts, the coefficient depends on how the relaxation time changes with energy, and not on its length. The second set of values has scattering in proportion to the density of states, which in doped crystals missed measurements by more, nearly always falling short, and sometimes had the wrong sign.", "The highest power factor is sought among the dopings of 10¹⁷ to 10²¹ per cm³ that give the coefficient the carriers' own sign, and leave the Fermi level within 0.5 eV of the gap.", "Doping only moves the Fermi level in the static crystal's bands, which is crude at 10²¹ per cm³. Phonon drag and polarons are left out, and whether the crystal can be so doped or so heated isn't calculated.", "The remaining notes are on the crystal's structure and ground state.", "The gap in r²SCAN is typically 20 to 30% too narrow, by our tests."], "values": {"net_doping_per_cm3": [1e+18, 1e+19, 1e+20, 1e+21], "seebeck_coefficient_microvolt_per_K": {"300 K": [-580, -383, -196, -57], "600 K": [-670, -472, -277, -100], "900 K": [-713, -515, -318, -128]}, "seebeck_coefficient_with_scattering_by_density_of_states_microvolt_per_K": {"300 K": [-526, -330, -146, -44], "600 K": [-621, -424, -232, -76], "900 K": [-673, -474, -279, -100]}, "seebeck_coefficient_by_axis_microvolt_per_K": {"best conducting": {"300 K": [-584, -386, -200, -58], "600 K": [-674, -476, -280, -102], "900 K": [-716, -518, -320, -129]}, "second": {"300 K": [-584, -387, -200, -58], "600 K": [-674, -476, -280, -101], "900 K": [-716, -518, -320, -129]}, "third": {"300 K": [null, null, -159, null], "600 K": [null, null, null, null], "900 K": [null, null, null, null]}}, "conductivity_over_relaxation_time_1e18_per_ohm_m_s": {"300 K": [0.025, 0.25, 2.4, 21], "600 K": [0.023, 0.23, 2.2, 20], "900 K": [0.021, 0.21, 2.0, 18]}, "conductivity_over_relaxation_time_by_axis_1e18_per_ohm_m_s": {"best conducting": {"300 K": [0.034, 0.34, 3.3, 30], "600 K": [0.032, 0.32, 3.1, 29], "900 K": [0.029, 0.29, 2.9, 27]}, "second": {"300 K": [0.034, 0.34, 3.3, 30], "600 K": [0.032, 0.32, 3.1, 29], "900 K": [0.029, 0.29, 2.9, 26]}, "third": {"300 K": [null, null, 0.64, null], "600 K": [null, null, null, null], "900 K": [null, null, null, null]}}, "fermi_level_above_the_conduction_band_bottom_eV": {"300 K": [-0.11, -0.05, 0.02, 0.16], "600 K": [-0.28, -0.16, -0.03, 0.15], "900 K": [-0.47, -0.29, -0.1, 0.13]}, "conductivity_mass_in_electron_masses": {"300 K": [1.1, 1.1, 1.2, 1.3], "600 K": [1.2, 1.2, 1.3, 1.4], "900 K": [1.4, 1.4, 1.4, 1.5]}, "seebeck_mass_in_electron_masses": {"300 K": [2.0, 2.0, 2.0, 1.9], "600 K": [2.0, 2.0, 2.0, 1.8], "900 K": [1.8, 1.8, 1.8, 1.6]}, "highest_power_factor_over_relaxation_time_1e10_W_per_m_K2_s": {"300 K": 10, "600 K": 24, "900 K": 33}, "doping_at_that_power_factor_per_cm3": {"300 K": 3e+20, "600 K": 4e+20, "900 K": 6e+20}, "seebeck_coefficient_at_that_power_factor_microvolt_per_K": {"300 K": -131, "600 K": -161, "900 K": -174}, "gap_of_these_bands_eV": 5.46}, "structure": {"cell": {"a": 12.234, "b": 7.064, "c": 16.494, "beta": 104.3}, "sites": [["La", "8f", 0.0518, 0.0871, 0.4051], ["La", "8f", 0.1136, 0.4185, 0.5969], ["La", "8f", 0.2164, 0.419, 0.9055], ["C", "4e", 0, 0.804, 0.25], ["C", "8f", 0.1931, 0.223, 0.2498], ["O", "4e", 0, 0.9851, 0.25], ["O", "8f", 0.0235, 0.2838, 0.8205], ["O", "8f", 0.0667, 0.4157, 0.4475], ["O", "8f", 0.103, 0.0815, 0.559], ["O", "8f", 0.1248, 0.2682, 0.1799], ["O", "8f", 0.1743, 0.2658, 0.321], ["O", "8f", 0.2168, 0.3677, 0.7514], ["O", "8f", 0.2296, 0.0844, 0.9408]], "relaxed_in": "r²SCAN", "starting_structure": "a calculated one from the Materials Project"}, "ground_state": {"method": "r²SCAN", "program": "dft", "energy_above_hull_meV_per_atom": 0, "magnetic_order": "none"}, "notes_on_the_results": {"notes": ["The bands are r²SCAN's, corrected by a fit to HSE06's own levels at 34 k-points. Near the edges the fit misses a point that is left out of it by about 3 meV, on average.", "The bands have a gap of 5.46 eV, against a gap of 4.36 eV in r²SCAN with spin–orbit coupling. HSE06 places f bands only roughly, so these results would be unreliable if the narrow f bands of La lay near a band edge, which this calculation doesn't tell.", "The sums count the calculated bands' states within 1.2 eV of the band edges, with BoltzTraP2's limit on the Fermi function's argument (fd._FD_XMAX) set to 60. For the second set, our script finds the mean squared velocity at each energy in bins of 0.005 meV, on up to eight randomly shifted k-meshes.", "BoltzTraP2 interpolated the bands from 479 k-points that symmetry leaves distinct, and misses further points near the edges by about 1 meV. The crystal's lattice planes lie up to 16.0 Å apart, so each k-point near a band edge was put on a line of 16 across the zone, at right angles to those planes. As a check, the sums were repeated with lines of half as many, and with a Fourier series that is smoother from one line to the next, each time with other random shifts. That changes the given tables of Seebeck coefficients and conductivities by 5% or less, with a coefficient's size taken as at least 86 μV/K and at most 500. Any that it changes by over 5%, or doesn't give, is null, as is an axis's coefficient wherever its conductivity is. So is any mass or power factor that rests on one, or itself changes by over 10%, or whose best doping isn't settled."]}, "run_times": {"this_property": ["r²SCAN+SOC single point with band energies, 4 runs (48 atoms, 15 k-points): from 60 s (bands at 4 k-points) to 96 s (bands at 23 k-points) on 16 vCPUs, summing to 5.1 min.", "Gaussian-process model of a hybrid's correction to the bands, 3 runs: 1 s each on 4 vCPUs (AMD EPYC), summing to 3 s.", "HSE06+SOC single point with band energies, 5 runs (48 atoms, 9 k-points, bands at 6 k-points, light settings): 6.8 to 25 min each on 8 vCPUs, summing to 66 min.", "r²SCAN+SOC single point with band energies, 11 runs (48 atoms, 15 k-points): from 2.3 min to 7.9 min (both of those: bands at 40 k-points) on 16 vCPUs (Intel Xeon), summing to 54 min.", "BoltzTraP2, band interpolation and Boltzmann transport, 3 runs (48 atoms, 32 bands): from 29 s (243 irreducible k-points) to 42 s (479 irreducible k-points) on 4 vCPUs (AMD EPYC), summing to 1.8 min.", "Together these used 25 vCPU-hours."]}}